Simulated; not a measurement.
{"formula": "AlO(OH)", "space_group": "Pnma", "property": "Bader charges", "method": {"name": "r²SCAN, with Bader's analysis of the density", "program": "our DFT code", "known_error": "In our tests on over 100 crystals, our DFT code's and VASP's mean charges of an element differed by 0.01 e in the median, and by about 0.3 e at most, in perchlorates, where our DFT code's match a calculation with all the electrons."}, "notes": ["Sites are numbered by element in the order of the structure's list, and are given only where an element's atoms differ by 0.05 e or more.", "A Bader charge is not an oxidation state: in a salt it's usually smaller, and in an alloy it also counts how the atoms share the space.", "Our own script averages the atoms' charges, and gives any maximum of the density on a bond between two like atoms of a non-metal or metalloid to those atoms.", "The remaining notes are on the crystal's structure and ground state.", "The gap in r²SCAN is typically 20 to 30% too narrow, by our tests."], "structure": {"cell": {"a": 9.417, "b": 2.843, "c": 4.398}, "sites": [["Al", "4c", 0.1443, 0.25, 0.0466], ["O", "4c", 0.3014, 0.25, 0.7901], ["O", "4c", 0.4462, 0.25, 0.3035], ["H", "4c", 0.4114, 0.25, 0.0899]], "relaxed_in": "r²SCAN", "starting_structure": "a measured one from the Crystallography Open Database"}, "values": {"mean_charges_e": {"Al": 2.59, "O": -1.61, "H": 0.64}, "charges_of_unlike_sites_e": {"O1": -1.68, "O2": -1.55}, "mean_basin_volumes_Å3": {"Al": 3.2, "O": 12.5, "H": 1.3}}, "ground_state": {"method": "r²SCAN", "program": "our DFT code", "energy_above_hull_meV_per_atom": 0, "magnetic_order": "none"}, "run_times": {"this_property": ["Our DFT code, r²SCAN single point with Bader charges (16 atoms, 324 k-points): 15 s on 4 vCPUs (AMD EPYC)."]}}